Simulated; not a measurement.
{"formula": "PNF2", "space_group": "Cmc2_1", "property": "point defect", "of": {"defect": "O on N's site"}, "method": {"name": "r²SCAN+rVV10 supercell at one k-point, searched from several starting structures in PBEsol, corrected for its size, and set against HSE06's band edges", "program": "VASP 6.6.1, with our DFT code for the band edges and the permittivity, and pydefect 0.10.1 for the correction"}, "notes": ["Charges from +1 to −1 were calculated, in a supercell of 64 atoms whose images lie 9.8 Å apart. There, at one mean-value k-point, away from Γ, VASP relaxed eleven defect structures with PBEsol, and then, with r²SCAN+rVV10, the best at each charge that the defect held. A relaxation stops, often at its first step in the second functional, once it is predicted to gain under 4 meV more in the first or 8 meV in the second, and that gain is counted. One that runs out of steps may have up to 50 meV left. The size correction (after Kumagai and Oba) uses a static permittivity of 2.6 to 4.9 by axis.", "The remaining notes are on the crystal's structure and ground state.", "The gap of a halide in r²SCAN+rVV10 is typically 25 to 35% too narrow, by our tests."], "caution": "Some of these results are doubtful; see the notes after them.", "values": {"host_band_gap_eV": 7.66, "stable_charges": [1, -1], "further_charges_may_be_stable": true, "transition_levels": [{"charges": "+1/-1", "above_valence_band_eV": 3.85, "below_conduction_band_eV": 3.81}], "formation_energy_with_fermi_level_at_valence_band_top_eV": {"+1": -1.99, "0": 1.94, "-1": 5.72}, "formation_energy_with_fermi_level_in_mid_gap_eV": 1.84, "growth_for_these_energies": {"favours_the_defect": "most", "chemical_potentials_from_elements_at_0_K_eV": {"O": -3.13, "N": -1.03}, "in_equilibrium_with": ["N₂ gas at 1000 K and 1 bar", "elemental P", "solid POF₃ from Alexandria"]}, "capture_of_a_carrier": {"charge_before": 0, "captures": "electron", "zero_phonon_line_eV": 3.88, "relaxation_energy_eV": 2.25, "mean_phonon_energy_meV": 77, "huang_rhys_factor": null, "classical_barrier_to_nonradiative_capture_eV": 0.29, "emission_peak_if_radiative_eV": 1.63, "emission_width_at_300_K_eV": 1.03}}, "structure": {"cell": {"a": 8.373, "b": 5.143, "c": 4.907}, "sites": [["P", "4a", 0, 0.144, 0], ["N", "4a", 0, 0.0999, 0.3135], ["F", "8b", 0.1399, 0.3279, 0.9304]], "relaxed_in": "r²SCAN+rVV10", "starting_structure": "a calculated one from the Materials Project"}, "ground_state": {"method": "r²SCAN+rVV10", "program": "our DFT code", "energy_above_hull_meV_per_atom": 0, "magnetic_order": "none"}, "notes_on_the_results": {"notes": ["Aligned by the mean electrostatic potential, HSE06's valence-band top lies 0.71 eV below r²SCAN+rVV10's, and its conduction-band bottom 0.42 eV above r²SCAN+rVV10's, whose gap is 6.52 eV with the supercell's settings. Unless it is said below, a deep level stays put while those edges move, so its depth changes by that edge's shift.", "The level (+1/−1) takes more than one electron at once, but there the charge 0 lies 0.08 eV higher, so near that a negative U isn't shown.", "At a charge of +1, it has 2 P at 1.58 Å, where N had 2 P at 1.55 Å. At a charge of −1, it has 1 P at 1.45 Å, where N had 2 P at 1.55 Å (of which 1 P is now 2.75 Å away), and lies 1.3 Å off the site, and one F atom has moved 1.0 Å away from the defect's site.", "At a charge of 0 the defect can capture an electron from the conduction-band bottom, which frees 3.88 eV. The atoms then move, by 7.3 amu^½ Å in mass-weighted distance, and give 2.25 eV to phonons, so the emission peaks at 1.63 eV. Of that relaxation, 0.29 eV is the correction for the cell's size, mostly for the ions' polarisation beyond it. The motion and its forces are only those within the cell. By the forces that set off that motion, the phonons' mean energy is 77 meV, and so the Huang–Rhys factor is 29. That makes the band 0.98 eV wide at half its height in the cold, and 1.03 eV at 300 K. The two states' parabolas cross 0.29 eV up, which is the classical barrier to capture without light. Any error in HSE06's gap passes into these energies. This capture is at the level (0/−1), 3.78 eV above the valence-band top and 3.88 eV below the conduction-band bottom. That isn't among the levels above, since the state at a charge of 0 misses being stable by 0.08 eV where it comes nearest. In that state, with one unpaired electron and 68% of the atoms' spin on one P and one O, it has 1 P at 1.50 Å, where N had 2 P at 1.55 Å (of which 1 P is now 1.97 Å away), and lies 0.4 Å off the site. Stiff modes rule the phonons' mean energy, and far softer ones the atoms' motion, so that Huang–Rhys factor can't be trusted. The electron is taken from its band's edge, though by this method it first traps itself in this crystal, by 1.86 eV, which would lower the zero-phonon line by as much. In our tests in GaN, this method's emission peaks were 0.15 to 0.9 eV too low.", "F₂, N₂ and O₂ are taken as no richer than at 1000 K and 1 bar, and all else is at 0 K. With the Fermi level less than 1.99 eV above the valence-band top, or less than 1.94 eV below the conduction-band bottom, its energy is below zero, so it would form until it had pushed the Fermi level back.", "Only the nearest neighbours are listed, so longer bonds may be left out. HSE06 often makes so wide a gap too narrow, by a few tenths of an eV or, in the widest, by over 2 eV, so levels may lie further from one edge or both than is given, and one just inside the true gap may be missed. The edges' error also passes into the formation energies of charged states, and of those with a shallow or localised carrier."], "on_the_method": {"known_error": "Twenty donors' levels were 0.15 eV from measured ones on average, but the seven deeper than 0.1 eV were 0.4 off and the worst 1.4; formation energies were 0.5 eV off for Schottky and Frenkel pairs, nearly all in halides, and a like calculation of neutral oxygen vacancies was 0.8 eV off."}}, "run_times": {"this_property": ["Our DFT code, r²SCAN single point, 2 runs (8 atoms): 6 s (96 k-points) and 10 s (392 k-points) on 4 vCPUs (AMD EPYC).", "Our DFT code, r²SCAN single point with band energies, 2 runs (8 atoms, 96 k-points): 6 s (bands at 12 k-points) and 12 s (bands at 113 k-points) on 4 vCPUs (AMD EPYC).", "Our DFT code, HSE06 single point with band energies (8 atoms, 64 k-points, bands at 3 k-points): 26 s on 16 vCPUs (AMD EPYC).", "Our DFT code, r²SCAN single point with band energies (8 atoms, 180 k-points, bands at 4 k-points): 5 s on 4 vCPUs (AMD EPYC).", "Our DFT code, r²SCAN DFPT Γ-point phonons, permittivity and Born charges with their ground state (8 atoms, 96 k-points, further k-points of its own for the field's response): 13 s on 16 vCPUs (AMD EPYC).", "pydefect, finite-size charge corrections, 12 runs: 1 to 3 s each on 4 vCPUs (AMD EPYC), summing to 24 s.", "Its runs, timed or not, include those on the perfect crystal, and any on an element, but not those behind its hull of competing phases."]}}